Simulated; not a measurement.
{"fragment": "MoF5", "formula": "MoF5", "covered_by": "F*, 8 in the cell, or 7.1 a nm²", "face": "Mo(110)", "about": "Part of a network of reactions for the thermal atomic layer deposition of Mo on itself. The slab was cut from the crystal at rev-vdW-DF2's lattice (a = 3.149 Å), and is 6.7 Å thick, with its lowest 50% of atoms held. In rev-vdW-DF2's tests of this slab with Cl, CO and an adatom, a finer k-mesh than the energies' moved an energy of adsorption by up to 0.03 eV (1.5%), a wider cell (where the site was the same) by 0.02 eV (0.8%), and more held layers by 0.02 eV (0.9%), where the percentages are of those energies' mean size. ", "method": "Plane-wave PAW DFT in our DFT code. rev-vdW-DF2 made the structures and vibrations, from starts that learned potentials proposed, and r²SCAN+rVV10, optB88-vdW and RPBE are single points on those structures. optB88-vdW is close kin to rev-vdW-DF2, so their agreement shows little. RPBE has no dispersion, so it binds large fragments too weakly, to the slab and to each other. A star marks what is adsorbed. Energies are electronic, with no zero-point energy unless they say so. PET-MAD ran with D3 dispersion. The slab is Mo64, with its lowest 32 atoms held, in a cell of 1.12 nm² by 25 Å, with a dipole correction. Its k-mesh is 2×2 shifted for structures and 3×3 for energies, which are extrapolated from a Gaussian smearing of 0.2 eV. Each energy had a search for lower electronic states. rev-vdW-DF2's also tested for a magnet, and the other methods have spin only where it found one. In a bond or a structure the slab's atoms are marked (s) and the layer's (l), and z is from the slab's highest atom under the layer alone. Atoms count as bonded within 1.22 times the sum of their covalent radii plus 0.1 Å, and hollows of different stacking aren't told apart. Wavenumbers are with the slab held still, so by the reduced mass the stretch of a bond to one of its atoms is too low, by up to about half where that atom is much the lighter. The layer is held still too, so the stretch of a heavy atom's bond to one of its light atoms can be several times too low. The layer's copies are spectators, and whatever the equation names is added to them. Every structure has that same count, which stay whole on the slab but are arranged anew, and its energy is taken against the layer alone, as its own search arranged it, which needn't be the lowest way. What is added can squeeze the spectators into the rest of a small cell, which can cost more than on a wide face at this coverage. Only a metal atom that is added, bare or in a complex, may bond to spectators, and not if one of its ligands is their like. Any other bond to one counts as another species, and so as another step. Whether such a layer would form, or last at a process's temperature, isn't tested here.", "the_layer_alone_in_rev-vdW-DF2": {"copies_by_their_bonds": {"F to 2 Mo": 8}}, "known_errors": ["Against 9 binding energies of H, O and small molecules on Ru, Rh and Ir, derived from measurements, the mean absolute error was 0.33 eV (29% of the mean size) in rev-vdW-DF2, 0.49 (43%) in r²SCAN+rVV10, 0.33 (29%) in optB88-vdW and 0.29 (25%) in RPBE. In rev-vdW-DF2, all of them were too strong. RPBE's error is mostly that of NH₃ and two alkanes, which it binds too weakly or not at all. In rev-vdW-DF2, 7 differences between them of over 0.2 eV (0.61 on average) were 25% off, and 100% had the right sign. So rev-vdW-DF2 missed our pass mark (0.2 eV and 25%, with differences under 50% off and 85% right in sign). Trends between faces are barely tested. No measured case had a halogen, a precursor or a large ligand, or was on Mo or a compound.", "In all 26 whole reactions that were checked against tabulated enthalpies (of metal halides, carbonyls and RuO₄), all four methods put the way from the gaseous precursor to the film too far uphill, by a mean 1.6 to 1.9 eV a molecule (47% to 57% of the mean size). Their spread doesn't show this error, and how it's shared among the steps is unknown.", "That check is of clean faces. Among spectators only two values were checked, water's binding among O on Ru and CO's barrier to burning among O on Rh (with 0.44 of a layer, against the measured 0.5), and the mean absolute error was 0.18 eV (20% of the mean size) in rev-vdW-DF2, 0.33 (37%) in r²SCAN+rVV10, 0.18 (21%) in optB88-vdW and 0.27 (30%) in RPBE. These are too few for a pass.", "A lower arrangement may exist. A fragment that is no step's reactant has seldom had such a start.", "Of 161 random states and tops on covered faces, a search twice as long from another seed found one lower by over 0.1 eV for 29 (18%), by 1.12 eV at most, and only a higher one for 25. It found one for 1 of the 2 that had none.", "In 14 random cases with no spin in the narrower cells, VASP's r²SCAN+rVV10 gave the saddles' heights over their two ends within 0.008 eV of this program's on average (1.0% of their mean size), and 0.04 eV at worst."], "search": "The learned potential PET-MAD relaxed 56 starts, and then 32 changes to the lowest. The starts brought the free molecule down onto the layer or into a hole in it, or took its poses from the clean face, so a lower form may lie behind a barrier. Some were set aside, as it bonded to a spectator (17 starts); it broke up (12 starts). Another learned potential relaxed the lowest again. DFT relaxed 5 of the proposed structures.", "reaction": "MoF5(g) → MoF5*", "its_energy_eV": {"covered": {"rev-vdW-DF2": -3.32, "r²SCAN+rVV10": -4.13, "optB88-vdW": -3.32, "RPBE": -1.52, "range": "2.61 eV, 85% of their mean size (0.81 eV without RPBE)", "signs": "agree"}, "clean": {"rev-vdW-DF2": -4.0, "r²SCAN+rVV10": -4.52, "optB88-vdW": -4.08, "RPBE": -2.62}}, "rise_from_the_clean_face_eV": {"rev-vdW-DF2": 0.68, "r²SCAN+rVV10": 0.39, "optB88-vdW": 0.76, "RPBE": 1.1, "range": "0.71 eV, 97% of their mean size (0.37 eV without RPBE)", "signs": "agree"}, "entrance": {"about": "A rough estimate of what it costs to get through the layer. PET-MAD pressed the molecule through the layer onto the slab and lifted it off in several ways, and DFT relaxed only the highest point of the lowest one or two, with the height of its centre held and springs that keep its bonds from stretching far, which can raise it. A point whose layer then moved by over 0.8 Å is passed over, so the easiest way in may be lower. It lay 2.5 Å from the slab. That is no saddle, it includes any rearranging of the layer, and the factor has no entropy. In rev-vdW-DF2 it takes 0.6 eV/Å to hold it there, so it's on a steep slope, and the top lies elsewhere. The layer moved by up to 0.8 Å in that relaxation, so a point further in may lie higher.", "above_the_free_molecule_eV": {"rev-vdW-DF2": 0.14, "r²SCAN+rVV10": -0.16, "optB88-vdW": 0.03, "RPBE": 0.65, "range": "0.81 eV, 331% of their mean size (0.30 eV without RPBE)", "signs": "differ"}, "°C": [200, 300, 400], "log10_Boltzmann_factor": {"rev-vdW-DF2": [-1.5, -1.2, -1.1], "r²SCAN+rVV10": [0.0, 0.0, 0.0], "optB88-vdW": [-0.3, -0.2, -0.2], "RPBE": [-6.9, -5.7, -4.9], "range": [6.9, 5.7, 4.9], "range_without_RPBE": [1.5, 1.2, 1.1]}}, "in_rev-vdW-DF2": {"bonded": "Mo to 4 Mo; F to 1 Mo (×4)", "bonded_on_the_clean_face": "Mo to 4 Mo; F to 1 Mo (×4)", "bonds_to_the_slab_Å": {"Mo1–Mo(s)": [2.64, 2.65, 2.9, 2.92], "F2–Mo(s)": [2.12], "F3–Mo(s)": [2.15], "F5–Mo(s)": [2.14], "F6–Mo(s)": [2.13]}, "own_bonds_Å": {"Mo1–F2": 2.04, "Mo1–F3": 2.02, "Mo1–F4": 1.91, "Mo1–F5": 2.03, "Mo1–F6": 2.04}, "bader_charge_e": -1.41, "bader_charges_e": {"Mo1": 1.79, "F2": -0.65, "F3": -0.65, "F4": -0.59, "F5": -0.65, "F6": -0.65}, "work_function_eV": {"the_layer_alone": 5.54, "with_it": 6.3}, "moment_of_the_cell_μB": 0.5, "wavenumbers_cm-1": "79 81 106 121 155 158 161 192 197 291 299 305 315 446 463 465 493 608", "to_the_nearest_spectators_Å": ["F2–F(l) 2.79", "F6–F(l) 2.84", "F3–F(l) 3.05"], "structure_Å": "Mo1 0.00 0.00 2.05; F2 1.64 -1.21 2.15; F3 -1.16 -1.66 2.11; F4 0.01 0.01 3.95; F5 1.18 1.65 2.08; F6 -1.64 1.22 2.14; Mo(s) 1.67 -1.28 0.03; Mo(s) 0.97 1.33 -0.02; Mo(s) -0.98 -1.36 -0.01; Mo(s) -1.66 1.22 0.01; F(l) 4.11 -0.02 1.64; F(l) -4.11 -0.06 1.57; F(l) -1.54 -4.60 1.41"}, "doubts": ["Some of these results are doubtful; see the notes after them."], "notes_on_the_results": {"doubts": ["On PET-MAD 12 of 56 starts of MoF5* broke up, so it may split where it reaches the slab, as most of those starts put it in a ready hole in the layer. Its state is only the lowest that stayed whole.", "In rev-vdW-DF2 4 of 5 starts of MoF5* on the clean face didn't stay as they were. The lowest of those became MoF4* + F*, 0.76 eV below the given state, which may be short-lived.", "On PET-MAD 55 of 64 starts of MoF5* on the clean face broke up, so it may split as it lands. Its state is only the lowest that stayed whole."]}, "run_times": ["a search for a fragment's layers with the learned potential PET-MAD (90 atoms): 5,253 s on 16 vCPUs (AMD EPYC).", "anneals by molecular dynamics, and relaxations with a learned potential, and not DFT (72 atoms): 98 s on one shared H100.", "relaxations with a learned potential, and not DFT, 2 runs (72 to 78 atoms): 1 to 2 s each on one shared H100.", "rev-vdW-DF2 relaxation of a slab in our DFT code, 10 runs (72 to 78 atoms): 40 to 707 s each on 16 vCPUs (AMD EPYC, Intel Xeon).", "rev-vdW-DF2 single point on a slab in our DFT code, with a search for lower electronic states, 5 runs (72 to 78 atoms): 29 to 913 s each on 16 vCPUs (AMD EPYC, Intel Xeon).", "a search for a fragment's poses with the learned potential PET-MAD (70 atoms): 391 s on 16 vCPUs (AMD EPYC).", "a search for a fragment's poses among spectators with the learned potential PET-MAD (78 atoms): 556 s on 16 vCPUs (AMD EPYC).", "r²SCAN+rVV10 single point on a slab in our DFT code, with a search for lower electronic states, 3 runs (72 to 78 atoms): 157 to 2,168 s each on 16 vCPUs (AMD EPYC, Intel Xeon).", "optB88-vdW single point on a slab in our DFT code, with a search for lower electronic states, 3 runs (72 to 78 atoms): 79 to 654 s each on 16 vCPUs (AMD EPYC, Intel Xeon).", "RPBE single point on a slab in our DFT code, with a search for lower electronic states, 3 runs (72 to 78 atoms): 105 to 760 s each on 16 vCPUs (Intel Xeon).", "rev-vdW-DF2 force constants of an adsorbate by finite differences in our DFT code (78 atoms): 1,479 s on 16 vCPUs (Intel Xeon).", "rev-vdW-DF2 relaxation with a molecule's height held in our DFT code, with the learned potential PET-MAD choosing the steps (78 atoms): 1,110 s on 16 vCPUs (Intel Xeon)."]}